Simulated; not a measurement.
{"property": "XPS core-level shifts at a defect", "host": "α-Al₂O₃", "formula": "Al2O3", "space_group": "R-3c", "defect": "C on a site of Al next to Zr on a site of Al", "symbol": "C_Al–Zr_Al(+2)", "charge": 2, "series": ["Core-level shifts of C in α-Al₂O₃", "Core-level shifts of Zr in α-Al₂O₃", "Core-level shifts of the host's atoms around a guest on a site of Al next to Zr on a site of Al in α-Al₂O₃"], "method": "Every value is calculated by DFT, and not measured, in the plane-wave PAW program VASP 6.6.1. The cell has 190 sites, on a lattice from r²SCAN in our DFT code, with one mean-value k-point, a cutoff of 410 eV and the PAW files Al_GW, C, O and Zr_sv. The start is the lowest state of this charge in an earlier search of many sites, shapes and spins, in r²SCAN and HSE06. Its relaxation is in the meta-GGA r²SCAN, as a closed shell. That state's bonds, charges and core levels are used to choose at most three atoms, within 5.5 Å of the defect. On that structure, r²SCAN, the screened hybrid HSE06 and the GGA PBEsol give each one's binding energy as the difference of two total energies (ΔSCF), without and with a whole core hole. Its electron leaves the cell, the valence electrons relax, and the atoms and the other core electrons are held. The hole has no spin, and there is no spin–orbit coupling. Such an energy holds a constant of the PAW file, so only its shift is given, from a reference in the same supercell. Our own code aligns each cell with the perfect one by its far atoms' core levels, and takes out the potential of a charged defect's images, as Kumagai and Oba's point charges (Phys. Rev. B 89, 195205) in the crystal's calculated static permittivity. Bader charges are from critic2, with the smooth valence density summed in the whole density's basins, so they can differ from all-electron ones. The warm-ups start from neutral atoms' density, which in a charged cell draws a harmless warning from VASP's mixer (BRMIX).", "definitions": "A positive shift is to a higher binding energy. It's that between two peaks of one sample, with one Fermi level, in the limit of few defects. A defect that moves the Fermi level also moves all the peaks together, which isn't counted. A charged defect's own potential is counted, with no screening by free carriers or by a nearby defect of the other sign. The initial-state part is from the Kohn–Sham core level in the ground state, and the screening part is the rest, which is negative where the electrons screen the hole better than at the reference. The final state is the one that an SCF with a closed shell reached, and there are no satellites, widths or intensities. Few atoms lie beside a dilute defect, so a shift doesn't show that its peak could be seen. A small v is a vacancy.", "lab_check": "This method missed its lab check, whose mark was a mean miss of 25%. On 36 shifts of a host's atom with one or two known bonds changed, r²SCAN's mean miss was 0.63 eV, or 56% of the measured shifts' mean size (59% in HSE06 and 52% in PBEsol). Of the 34 that were measured at 0.3 eV or more, it gave 33 the right sign and 1 almost no shift, but it gave the smaller shift of Si–H in silicon the wrong sign. All are lines of O, C, Si, Ge or As, so no metal's line was checked, and none was measured at a lone defect in a bulk crystal. They are of the same bond at a surface, at an interface or in a film, where its strain, screening and charge differ. Our shift was too large in 13 of the 14 where our defect was charged (mostly O–H), and too small in 15 of the 22 where it was neutral. On 6 shifts between two forms of a guest, mostly in heavily doped or implanted samples, r²SCAN's mean miss was 2.55 eV (89%), with every sign right. Most of that miss is from two shifts in SiO₂ between forms of opposite charge, which it made about 2.5 times too large.", "known_error": "In our tests in r²SCAN, a cell about twice as large moved 35 shifts at 16 charged defects by a mean 0.02 eV (1.5% of their mean size) and at most 0.08, and 12 shifts at 6 neutral ones by a mean 0.04 eV (6%) and at most 0.15, at a deep defect in silicon. A cutoff of 600 eV with harder PAW files for the light elements moved 20 shifts by a mean 0.01 eV (0.7%). Like atoms' core levels in the perfect cells differ by up to 0.04 eV, and mostly by under 0.01, so a shift of under 0.1 eV means little. Searching 61 defects again, with three times the random moves, found a lower state at 7 of their 183 stable charges (4%).", "lines": [{"line": "C 1s", "atom": "C1", "which": "the defect's own C", "neighbours_in_r²SCAN": "3 O at 1.30 Å", "Bader_charge_in_r²SCAN_e": 2.3, "against": "the line of C_Al(+1) in the same crystal", "note": "With the hole the lowest empty level lies only 0.19 eV in PBEsol above the highest filled one, at this k-point, and the far atoms feel only part of the charge that they do of a hole in the perfect crystal (72% in PBEsol). So some charge may have fallen towards that hole, or another final state may lie close by, and this shift is less sure. With the hole in the reference the lowest empty level lies only 0.16 eV in r²SCAN and 0.14 eV in PBEsol above the highest filled one, at this k-point. So some charge may have fallen towards that hole, or another final state may lie close by, and this shift is less sure.", "shift_eV": {"r²SCAN": 0.31, "HSE06": 0.28, "PBEsol": 0.32}, "agreement_between_methods": "The three methods agree on the sign. They span 0.04 eV, or 13% of their mean size.", "parts_in_r²SCAN_eV": {"initial_state": 0.26, "screening": 0.05}, "alignment_and_images_included_in_r²SCAN_eV": 0.4, "reference_sites_in_r²SCAN": [{"neighbours": "3 O at 1.30 Å", "Bader_charge_e": 2.31}]}, {"line": "Zr 3d", "atom": "Zr2", "which": "the defect's own Zr", "neighbours_in_r²SCAN": "6 O at 2.03 to 2.07 Å", "Bader_charge_in_r²SCAN_e": 2.66, "against": "the line of Zr_Al(+1) in the same crystal", "shift_eV": {"r²SCAN": -0.42, "HSE06": -0.42, "PBEsol": -0.4}, "agreement_between_methods": "The three methods agree on the sign. They span 0.02 eV, or 5% of their mean size.", "parts_in_r²SCAN_eV": {"initial_state": -0.5, "screening": 0.08}, "alignment_and_images_included_in_r²SCAN_eV": 0.25, "reference_sites_in_r²SCAN": [{"neighbours": "6 O at 1.98 to 2.15 Å", "Bader_charge_e": 2.63}]}, {"line": "O 1s", "atom": "O4", "which": "the O whose bonds the defect changes most, or one of several such, which is on or near a site of its own, 1.3 Å from the nearest part of the defect", "neighbours_in_r²SCAN": "1 C at 1.30 Å and 1 Al at 2.01 Å", "Bader_charge_in_r²SCAN_e": -1.37, "against": "the line of O in the perfect crystal", "shift_eV": {"r²SCAN": 3.15, "HSE06": 3.15, "PBEsol": 3.0}, "agreement_between_methods": "The three methods agree on the sign. They span 0.15 eV, or 5% of their mean size.", "parts_in_r²SCAN_eV": {"initial_state": 3.25, "screening": -0.1}, "alignment_and_images_included_in_r²SCAN_eV": 0.69, "reference_sites_in_r²SCAN": [{"neighbours": "4 Al at 1.86 to 1.97 Å", "Bader_charge_e": -1.67}]}], "structure_in_r²SCAN": {"shape": "One C lies 0.88 Å from a 6-fold site of Al, with 3 O at 1.30 Å. One Zr lies on a 6-fold site of Al, with 6 O at 2.03 to 2.07 Å. Those two atoms are 3.39 Å apart.", "largest_force_eV_per_Å": 0.03, "nearest_and_most_shifted_atoms": {"columns": "atom, x, y and z (Å from the defect's middle), Bader charge (e), and initial-state shift (eV; Al 2p, C 1s, O 1s and Zr 3d) from its own site in the perfect crystal, or for one of the defect's own atoms from its reference", "rows": ["C1 0.000 0.000 1.694 +2.30 +0.26", "Zr2 0.000 0.000 -1.694 +2.66 -0.50", "O3 -0.644 1.130 1.709 -1.38 +3.25", "O4 -0.657 -1.123 1.709 -1.37 +3.25", "O5 1.301 -0.007 1.709 -1.37 +3.25", "O6 0.866 1.434 -0.551 -1.52 +0.16", "O7 -1.674 0.033 -0.551 -1.52 +0.16", "O8 0.809 -1.466 -0.551 -1.52 +0.16", "O9 -0.997 1.484 -2.736 -1.58 +0.56", "O10 1.784 0.122 -2.736 -1.58 +0.56", "O11 -0.786 -1.606 -2.736 -1.58 +0.56", "O12 0.761 -1.482 3.847 -1.67 +0.80", "O13 0.903 1.400 3.848 -1.67 +0.80", "O14 -1.664 0.082 3.848 -1.67 +0.80", "Al15 2.477 1.446 -1.373 +2.51 +0.38", "Al16 -2.490 1.422 -1.373 +2.51 +0.38", "Al17 0.074 -2.794 2.555 +2.51 +0.98", "Al18 -2.457 1.333 2.555 +2.51 +0.98", "Al19 2.383 1.461 2.555 +2.51 +0.98", "O20 -3.026 -2.572 1.658 -1.67 +0.95", "O21 -0.714 3.907 1.658 -1.67 +0.95"]}, "references": {"C_Al(+1)": "One C lies 0.86 Å from a 6-fold site of Al, with 3 O at 1.30 Å.", "Zr_Al(+1)": "One Zr lies on a 6-fold site of Al, with 6 O at 1.98 to 2.15 Å."}, "primitive_cell_Å": ["-4.7596 0.0000 0.0000", "2.3798 -4.1219 0.0000", "-2.3798 1.3740 4.3321"], "supercell_matrix": [[-2, -3, -1], [0, 2, -1], [3, 0, -1]], "nearest_image_Å": 12.7}, "run_times": ["r²SCAN relaxation in VASP, with core levels and a triplet's single point, 3 runs (190 atoms): 601 to 839 s each on 16 vCPUs (AMD EPYC, Intel Xeon).", "r²SCAN relaxation of the perfect cell in VASP, with core levels and Bader charges (190 atoms): 284 s on 16 vCPUs (AMD EPYC).", "r²SCAN single point in VASP, and its Bader charges in critic2, 4 runs (190 atoms): 164 to 342 s each on 16 vCPUs (AMD EPYC, Intel Xeon).", "r²SCAN single points without a core hole and with each, in VASP, from a semilocal warm-up, 4 runs (190 atoms): 305 to 742 s each on 16 vCPUs (AMD EPYC).", "HSE06 single point without a core hole, in VASP, from a semilocal warm-up, 4 runs (190 atoms): 919 to 1,161 s each on 16 vCPUs (AMD EPYC).", "HSE06 single point with a core hole, in VASP, from a semilocal warm-up, 6 runs (190 atoms): 862 to 1,529 s each on 16 vCPUs (AMD EPYC, Intel Xeon).", "PBEsol single points without a core hole and with each, in VASP, from a semilocal warm-up, 4 runs (190 atoms): 150 to 617 s each on 16 vCPUs (AMD EPYC, Intel Xeon).", "PBEsol single point without a core hole, in VASP, from a semilocal warm-up (190 atoms): 63 s on 16 vCPUs (Intel Xeon)."]}